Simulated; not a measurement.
{"formula": "Ir2Cu3", "space_group": "R-3m", "property": "plasma frequency and Fermi velocity", "method": {"name": "r²SCAN", "program": "The DFT code and BoltzTraP2 26.3.1", "known_error": "In our tests on 28 metals, its plasma frequencies missed the measured ones by 13% in the median and were mostly too high, most of all in the magnets Fe and FeSn, at 1.7 and 2.6 times the measured."}, "notes": ["BoltzTraP2 interpolated the bands from 299 irreducible k-points. The sums over the Fermi surface are at 300 K, without spin–orbit coupling. The plasma frequency is Drude's, unscreened. All electrons are taken to have one mean free path λ, which isn't calculated. Correlations that make electrons heavier are left out."], "structure": {"cell": {"a": 2.665, "c": 31.369}, "sites": [["Ir", "6c", 0, 0, 0.2018], ["Cu", "3a", 0, 0, 0], ["Cu", "6c", 0, 0, 0.3965]], "relaxed_in": "r²SCAN", "starting_structure": "a calculated one from the Alexandria database"}, "values": {"plasma_frequency_eV": 6.34, "rms_fermi_velocity_1e5_m_per_s": 5.87, "resistivity_times_mean_free_path_1e-16_ohm_m2": 7.82, "lowest_plasma_frequency_eV": 5.69, "highest_plasma_frequency_eV": 6.64, "resistivity_times_mean_free_path_along_best_axis_1e-16_ohm_m2": 6.93, "resistivity_times_mean_free_path_along_worst_axis_1e-16_ohm_m2": 10.6}, "ground_state": {"method": "r²SCAN", "program": "dft", "energy_above_hull_meV_per_atom": 66, "magnetic_order": "none"}, "notes_on_the_results": {"notes": ["The plasma frequency is 6.64 eV in the ab plane and 5.69 along c, with a root mean square of 6.34. On their own k-mesh, these sums have 0.57 states per eV and atom at the Fermi level.", "The resistivity times λ is 6.93 × 10⁻¹⁶ Ω m² in the ab plane and 10.6 along c, with a harmonic mean of 7.82."]}, "run_times": {"this_property": ["r²SCAN single point with band energies, 3 runs (5 atoms, 675 k-points): from 9 s (bands at 132 k-points) to 17 s (bands at 320 k-points) on 4 vCPUs (AMD EPYC), summing to 43 s.", "BoltzTraP2, band interpolation and Boltzmann transport, 2 runs (5 atoms, 8 bands): 11 s (132 irreducible k-points) and 18 s (299 irreducible k-points) on 4 vCPUs (AMD EPYC).", "Together these used 4.8 vCPU-minutes."]}}